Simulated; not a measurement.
{"formula": "K2LiCaBr5", "space_group": "Cmc2_1", "property": "band gap", "method": {"name": "HSE06, without phonons or spin–orbit coupling, but for the values that name the coupling", "program": "dft"}, "notes": ["The change that spin–orbit coupling makes to the gap is from HSE06 made self-consistent with it."], "values": {"band_gap_eV": 5.67, "gap_type": "direct", "valence_top_at": "Γ", "conduction_bottom_at": "Γ", "least_direct_gap_eV": 5.67, "band_gap_with_spin_orbit_eV": 5.52, "least_direct_gap_with_spin_orbit_eV": 5.52}, "structure": {"cell": {"a": 4.318, "b": 18.561, "c": 13.5}, "sites": [["K", "4a", 0, 0.1054, 0], ["K", "4a", 0, 0.1269, 0.3616], ["Li", "4a", 0, 0.4512, 0.244], ["Ca", "4a", 0, 0.2053, 0.6602], ["Br", "4a", 0, 0.0504, 0.6489], ["Br", "4a", 0, 0.2875, 0.0158], ["Br", "4a", 0, 0.3103, 0.3053], ["Br", "4a", 0, 0.3571, 0.6773], ["Br", "4a", 0, 0.4961, 0.9082]], "relaxed_in": "r²SCAN+rVV10", "starting_structure": "a calculated one from the Alexandria database"}, "ground_state": {"method": "r²SCAN+rVV10", "program": "dft", "energy_above_hull_meV_per_atom": 5, "band_gap_eV": 4.98, "magnetic_order": "none"}, "notes_on_the_results": {"on_the_method": {"known_error": "In our tests on ten ionic halides to which it gave 4 to 6 eV, HSE06 was 1.1 to 2.6 eV narrower than the measured band gap."}}, "run_times": {"this_property": ["HSE06 single point with band energies (18 atoms, 10 k-points, bands at 4 k-points): 13 s on 16 vCPUs (AMD EPYC).", "r²SCAN+SOC single point with band energies (18 atoms, 20 k-points, with a search for the band edges over many further k-points): 46 s on 16 vCPUs (Intel Xeon).", "HSE06+SOC single point with band energies (18 atoms, 10 k-points, bands at 1 k-point): 94 s on 32 vCPUs (Intel Xeon).", "r²SCAN single point, 2 runs (18 atoms): 26 s (20 k-points) and 59 s (80 k-points) on 4 vCPUs (Intel Xeon).", "r²SCAN single point with band energies (18 atoms, 20 k-points, bands at 54 k-points): 47 s on 16 vCPUs (Intel Xeon).", "r²SCAN single point with band energies (18 atoms, 20 k-points, bands at 10 k-points): 39 s on 4 vCPUs (Intel Xeon).", "Together these used 87 vCPU-minutes."]}}